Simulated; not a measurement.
{"formula": "Cu2CdSnSe2S2", "space_group": "C2", "property": "dielectric response", "method": {"name": "r²SCAN perturbation theory, at 0 K", "program": "dft", "known_error": "In our tests against measurements, in r²SCAN, electronic permittivities were typically 5% off (81 crystals)."}, "notes": ["The values leave out spin–orbit coupling.", "The remaining notes are on the crystal's structure and ground state.", "r²SCAN puts Cu's and Ag's filled d levels too high, so such a compound's gap is typically 0.6 to 1.1 eV too narrow, and can close."], "caution": "Some of these results are doubtful; see the notes after them.", "values": {"static_permittivity": null, "electronic_permittivity": null, "ionic_permittivity": null, "refractive_index": null, "principal_refractive_indices": null, "birefringence": null, "reflectance_below_the_gap": null, "electronic_polarisability_Å3_per_formula_unit": null, "static_permittivity_tensor": null, "electronic_permittivity_tensor": null, "born_charges_e": null, "infrared_active_frequencies_cm-1": null, "permittivity_that_each_adds": null, "other_optical_frequencies_cm-1": null, "highest_polar_longitudinal_frequency_cm-1": null}, "structure": {"cell": {"a": 12.514, "b": 5.706, "c": 5.722, "beta": 116.73}, "sites": [["Cu", "4c", 0.2497, 0, 0.7203], ["Cd", "2a", 0, 0.992, 0], ["Sn", "2b", 0, 0.5105, 0.5], ["Se", "4c", 0.143, 0.2598, 0.8858], ["S", "4c", 0.1374, 0.7453, 0.3945]], "relaxed_in": "r²SCAN", "starting_structure": "a calculated one from the Open Quantum Materials Database"}, "ground_state": {"method": "r²SCAN", "program": "dft", "energy_above_hull_meV_per_atom": 16, "magnetic_order": "none"}, "notes_on_the_results": {"notes": ["The k-mesh may be coarse for the vibrations. It wasn't refined further, since a small error in their forces would change the static permittivity by under 4%.", "The numbers that follow are only as calculated, and are too unsure to count as results. In r²SCAN the least direct gap is only 0.12 eV, under our limit of 0.3 eV, below which the response to a field may not be converged.", "Electronic permittivity ε∞, with the ions held: 11.83 along b, and from 11.81 to 13.70 in the plane of a and c, with a mean of 12.45. Well below the gap and above the vibrations, the mean gives a refractive index of 3.528, and the birefringence is 0.265. The least direct gap is only 0.12 eV in r²SCAN, whose gaps are usually too narrow, so the electronic permittivity and the figures that follow from it may be too large. In our tests r²SCAN's ε∞ was 7% above measurement in GaAs, but 29% in Cu₂O, whose band edge has d states.", "Born charges in e, as means over directions: Cu +1.04 (principal values +0.78, +1.14 and +1.20), Cd +2.38 (principal values +2.05, +2.55 and +2.56), Sn +2.99, Se −1.75 (principal values −2.44, −1.68 and −1.15), S −1.98 (principal values −2.84, −1.87 and −1.22).", "Static permittivity, with the ions free and the cell held: 15.3 along b, and from 15.2 to 16.1 in the plane of a and c, with a mean of 15.5. Of the 3.08 that the ions add to the mean permittivity, 0.43 comes from the vibration at 227 cm⁻¹ (kinetic energy 49% Se and 44% Sn), 0.42 from that at 161 cm⁻¹ (67% Se and 28% Cu) and 0.35 from that at 183 cm⁻¹ (61% Se and 26% Cd). The lowest vibration that adds 0.1 or more is at 69 cm⁻¹ (80% Cu), and adds 0.12. The polar vibrations' mean frequency, weighted by what each adds and taken over inverse squares, is 166 cm⁻¹. That leaves out those under 69 cm⁻¹, which together add only 0.08.", "Optical vibrations at Γ, without the longitudinal shift, run from 53 to 324 cm⁻¹, and number 21. The lowest optical vibration's kinetic energy is 37% Cu, 32% Cd and 21% Se, and the highest one's 82% S and 17% Sn. With the field that a long polar wave brings, the highest frequency in any direction is 334 cm⁻¹."]}, "run_times": {"this_property": ["r²SCAN DFPT Γ-point phonons, permittivity and Born charges with their ground state (8 atoms, 200 k-points, 10×10×10 k-mesh for the density and further k-points of its own for the field's response): 3.1 min on 16 vCPUs (AMD EPYC)."]}}